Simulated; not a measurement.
{"formula": "LaPt3Al2", "space_group": "P6/mmm", "property": "surface energy and work function", "of": {"face": "(1 0 -1 0)", "termination": "half a plane of LaPt, with Al at 1.63 Å beneath it as cut"}, "method": {"name": "r²SCAN on a slab", "program": "dft", "known_error": "In our r²SCAN tests, work functions were 0.2 eV too low on average and up to 0.7 (37 faces of 16 crystals), and five elements' mean surface energies within 21% of measurement; compounds' are untested."}, "notes": ["The surface stress is rough: in our test on one face of a metal, it went from 0.8 to 1.9 N/m with the mesh and the thickness.", "The cut leaves half of one plane on each side, and a face that ends in a whole plane can have very different values.", "The slab is bare and stoichiometric. A learned potential (PET-OMat) chose its cut and starting positions, from which r²SCAN relaxed it, with its middle held. A reconstruction may have been missed, and no other thickness was tried.", "The values leave out spin–orbit coupling."], "caution": "Some of these results are doubtful; see the notes after them.", "values": {"surface_energy_J_per_m2": 1.67, "work_function_eV": 3.58, "tensile_surface_stress_averaged_over_directions_N_per_m": 2.0, "outer_atoms_move_out_from_slab_middle_A": {"La": 0.07, "Pt": -0.04}}, "structure": {"cell": {"a": 5.642, "c": 3.949}, "sites": [["La", "1a", 0, 0, 0], ["Pt", "3g", 0.5, 0, 0.5], ["Al", "2c", "1/3", "2/3", 0]], "relaxed_in": "r²SCAN", "starting_structure": "a calculated one from the Materials Project", "slab": {"atoms": 36, "thickness_A": 14.7, "surface_cell": {"a": 5.64, "b": 7.9, "gamma": 90.0}}}, "ground_state": {"method": "r²SCAN", "program": "dft", "energy_above_hull_meV_per_atom": 0, "magnetic_order": "none"}, "notes_on_the_results": {"notes": ["Relaxing moves La atoms by up to 2.0 Å, so the values are of a face that has rearranged, and may no longer end as it was cut.", "The cut breaks 26.9 La–Pt (3.44 Å), 13.5 La–Al (3.26 Å), 9.0 Pt–Al (2.56 Å), 9.0 Pt–Pt (2.82 Å) and 4.5 La–La (3.95 Å) bonds per nm², for the two new faces together.", "Another cut of this face gives 1.63 J/m², as the mean of its two sides."]}, "run_times": {"this_property": ["The learned potential PET-OMat, first guess at the structure, which DFT may not use (6 atoms): 8 s on 4 vCPUs (AMD EPYC).", "The learned potential PET-OMat, screening and relaxations of candidate slabs, 4 runs (at most 112 atoms): from 38 s (1 face) to 2.5 min (11 faces) on 16 vCPUs, summing to 5.0 min.", "r²SCAN relaxation in a fixed cell, 5 runs (cell with vacuum): from 19 s (18 atoms, 70 k-points, 5 steps) to 1.7 min (36 atoms, 35 k-points, 7 steps) on 16 vCPUs, summing to 3.8 min.", "r²SCAN single point, 7 runs: from 20 s (12 atoms, 980 k-points) to 71 s (30 atoms, 64 k-points, cell with vacuum) on 16 vCPUs, summing to 5.0 min.", "r²SCAN single point, 3 runs (6 atoms): from 19 s (1,700 k-points) to 98 s (1,856 k-points) on 4 vCPUs (Intel Xeon), summing to 3.0 min.", "r²SCAN relaxation in a fixed cell (60 atoms, 18 k-points, cell with vacuum, 5 steps): 1.8 min on 16 vCPUs (AMD EPYC).", "r²SCAN single point, 2 runs: 72 s (12 atoms, 928 k-points) and 3.0 min (60 atoms, 32 k-points, cell with vacuum) on 16 vCPUs.", "Together these used 5.5 vCPU-hours.", "These runs were for 6 cuts of its faces together."]}}